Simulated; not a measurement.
{"formula": "Ge3Te2Se", "space_group": "P3m1", "property": "phonon spectrum", "method": {"name": "harmonic phonons by finite displacements in r²SCAN+rVV10", "program": "The DFT code for the forces and phonopy 4.13 for the dynamical matrices, with our own scripts for the force constants, their interpolation and the sums", "known_error": "In our tests of r²SCAN on insulators without moments, the highest optical frequency at Γ, without any longitudinal shift, was typically 1.3% from the measured one (91 crystals) and the entropy at 298 K 1.2% (62), with nine in ten within about 6 and 4%, but one soft polar mode was 30% too low. Those tests had phonopy's usual interpolation, and not this one, which hasn't been tested against measurement. It's least sure for the softest sound waves, which it can make too stiff or too soft, and so for the displacements, above all in layers, chains or molecules."}, "notes": ["The force constants are from frozen waves at 4 distinct wavevectors, on a superlattice that is at least 8 Å across.", "The LO–TO splitting is from Born charges and ε∞ found by perturbation theory with r²SCAN.", "On a superlattice under 10 Å across the displacements may be off by 5% or more, since it has few of the long waves on which they rest.", "The sums over the modes are given whether or not the crystal survives to each temperature, and leave out anharmonicity and thermal expansion.", "An instability between the calculated wavevectors could be missed, as could a weak one to a uniform strain.", "The Debye temperature is that of a Debye spectrum with the same mean frequency, and can lie far from the usual one, which rests on the sound waves.", "The values leave out spin–orbit coupling.", "The remaining notes are on the crystal's structure and ground state.", "Without spin–orbit coupling, a narrow gap in r²SCAN+rVV10 of a compound of Sb, Te, Hg or Tl can be too wide as well as too narrow.", "With spin–orbit coupling a gap in r²SCAN+rVV10 is usually too narrow, so it needn't be nearer the real one than the gap without."], "caution": "The crystal's structure or ground state is in some doubt; see the notes after the results.", "structure": {"cell": {"a": 4.093, "c": 10.596}, "sites": [["Ge", "1a", 0, 0, 0], ["Ge", "1b", "1/3", "2/3", 0.309], ["Ge", "1c", "2/3", "1/3", 0.6558], ["Te", "1a", 0, 0, 0.4506], ["Te", "1b", "1/3", "2/3", 0.797], ["Se", "1c", "2/3", "1/3", 0.1179]], "relaxed_in": "r²SCAN+rVV10", "starting_structure": "a calculated one from the Open Quantum Materials Database"}, "values": {"has_imaginary_modes": false, "highest_frequency_cm-1": 193, "optical_frequencies_at_gamma_cm-1": [55, 55, 60, 60, 73, 85, 94, 94, 148, 148, 149, 149, 153, 192, 192], "frequencies_at_zone_boundary_cm-1": {"A": [32, 32, 35, 35, 42, 47, 67, 67, 94, 121, 121, 131, 131, 153, 153, 185, 189, 193], "M": [58, 62, 71, 75, 81, 84, 90, 94, 94, 104, 113, 135, 140, 140, 144, 146, 178, 182], "L": [59, 64, 64, 72, 80, 83, 93, 98, 101, 106, 119, 124, 137, 144, 148, 156, 160, 186]}, "dispersion_cm-1": {"(ζ, 0, 0)": {"ζ = 0": [0, 0, 0, 55, 55, 60, 61, 73, 85, 94, 148, 148, 149, 149, 153, 165, 192, 192], "ζ = 1/8*": [30, 34, 44, 55, 60, 63, 67, 75, 84, 103, 143, 146, 148, 150, 154, 168, 185, 186], "ζ = 1/4*": [51, 56, 59, 62, 66, 75, 78, 81, 92, 114, 132, 141, 144, 150, 152, 165, 174, 178], "ζ = 3/8*": [57, 61, 67, 71, 73, 81, 86, 95, 102, 104, 129, 132, 139, 144, 146, 148, 175, 180], "ζ = 1/2": [58, 62, 71, 75, 81, 84, 90, 94, 94, 104, 113, 135, 140, 140, 144, 146, 178, 182]}, "(ζ, ζ, 0)": {"ζ = 0": [0, 0, 0, 55, 55, 60, 61, 73, 85, 94, 148, 148, 149, 149, 153, 165, 192, 192], "ζ = 1/6*": [56, 61, 63, 67, 71, 76, 80, 86, 90, 115, 133, 138, 145, 149, 154, 164, 166, 173], "ζ = 1/4*": [62, 66, 74, 78, 82, 86, 89, 92, 99, 112, 133, 136, 138, 143, 149, 152, 154, 166], "ζ = 1/3*": [64, 70, 73, 77, 85, 89, 96, 98, 111, 114, 132, 133, 141, 142, 144, 149, 151, 153], "ζ = 1/2": [58, 62, 71, 75, 81, 84, 90, 94, 94, 104, 113, 135, 140, 140, 144, 146, 178, 182]}, "(0, 0, ζ)": {"ζ = 0": [0, 0, 0, 55, 55, 60, 60, 73, 85, 94, 94, 148, 148, 149, 149, 176, 192, 193], "ζ = 1/8*": [8, 8, 12, 52, 52, 62, 62, 70, 87, 97, 97, 145, 145, 151, 151, 177, 192, 193], "ζ = 1/4*": [17, 17, 23, 47, 47, 63, 65, 65, 91, 105, 105, 141, 141, 152, 152, 180, 191, 193], "ζ = 3/8*": [25, 25, 34, 41, 41, 54, 67, 67, 93, 115, 115, 135, 135, 153, 153, 183, 190, 193], "ζ = 1/2": [32, 32, 35, 35, 42, 47, 67, 67, 94, 121, 121, 131, 131, 153, 153, 185, 189, 193]}}, "density_of_states": {"bin_width_cm-1": 10, "percent_of_modes": [0, 0, 0, 1, 1, 6, 12, 11, 10, 7, 4, 4, 2, 10, 13, 7, 4, 5, 2, 0]}, "mean_frequency_cm-1": 110, "mean_frequency_by_element_cm-1": {"Ge": 116, "Te": 101, "Se": 111}, "debye_temperature_of_the_mean_frequency_K": 211, "widest_gap_cm-1": 0, "zero_point_energy_meV_per_atom": 20.5, "vibrational_free_energy_meV_per_atom": {"50 K": 19, "100 K": 13, "200 K": -14, "298 K": -53, "600 K": -217, "1000 K": -495}, "vibrational_entropy_J_per_K_mol_atoms": {"50 K": 6.6, "100 K": 18.0, "200 K": 33.3, "298 K": 42.9, "600 K": 60.0, "1000 K": 72.7}, "isochoric_heat_capacity_J_per_K_mol_atoms": {"50 K": 12.1, "100 K": 20.0, "200 K": 23.5, "298 K": 24.3, "600 K": 24.8, "1000 K": 24.9}, "isochoric_specific_heat_at_298_K_J_per_g_K": 0.264, "mean_on_site_force_constant_N_per_m": {"Ge": 65, "Te": 89, "Se": 63}, "rms_displacement_along_one_axis_at_298_K_Å": {"Ge": 0.111, "Te": 0.095, "Se": 0.103}, "rms_displacement_along_one_axis_at_0_K_Å": {"Ge": 0.049, "Te": 0.039, "Se": 0.046}, "rms_displacement_by_axis_at_298_K_Å": {"Ge": {"c": 0.108, "perpendicular to c": 0.113}, "Te": {"c": 0.104, "perpendicular to c": 0.091}, "Se": {"c": 0.106, "perpendicular to c": 0.101}}}, "ground_state": {"method": "r²SCAN+rVV10", "program": "dft", "energy_above_hull_meV_per_atom": 45, "magnetic_order": "none"}, "notes_on_the_results": {"notes": ["For the interpolation, each force constant, apart from the dipoles' part, which is summed by Ewald's method, is shared among its pair's periodic images, with weights that fall as the seventh power of their distance, and the shares are then adjusted to meet Born and Huang's conditions of rotational invariance and zero stress. That leaves the modes at the superlattice's own wavevectors as they were calculated.", "The optical frequencies at Γ are without the shift of the longitudinal modes, which takes none above the highest.", "The zone's boundary is listed only where a wave doubles the cell. The softest mode there has 54% of its kinetic energy on Te and 43% on Ge, and moves the atoms mostly perpendicular to c. Ge moves furthest.", "The spectrum has no gap wider than 6 cm⁻¹.", "The dispersion's lines are in the reciprocal axes of the conventional cell, and run from Γ up to the wave that doubles the primitive cell. A point with * is interpolated, which is least sure for the lowest branches, and can make a real mode imaginary, or an imaginary one real. At ζ = 0 the longitudinal modes have their shift for that direction. On a superlattice under 10 Å across, a low mode with * can be off by half or more, as one was in our test of HfVGe.", "The remaining notes are on the crystal's structure and ground state.", "Learned potentials relaxed some other structures of this formula and put them higher, and DFT didn't calculate them, so one may still be lower."]}, "run_times": {"this_property": ["r²SCAN+rVV10 single point (6 atoms, 400 k-points): 25 s on 4 vCPUs (AMD EPYC).", "r²SCAN+rVV10 single point, 42 runs: from 13 s (6 atoms, 400 k-points) to 38 s (12 atoms, 200 k-points) on 16 vCPUs (AMD EPYC), summing to 17 min.", "r²SCAN DFPT permittivity and Born charges with their ground state (6 atoms, 243 k-points, 1,125-point k-mesh for the density and further k-points of its own for the field's response): 3.2 min on 16 vCPUs (AMD EPYC).", "phonopy, phonon spectrum and thermal properties from given force constants (6 atoms): 2 s on 4 vCPUs (Intel Xeon).", "phonopy, phonon spectrum and thermal properties from given force constants (6 atoms): 7 s on 1 vCPU (Intel Xeon).", "phonopy, phonon density of states from given force constants (6 atoms): 3 s on 1 vCPU (Intel Xeon).", "phonopy, phonon dispersion from given force constants (6 atoms): 1 s on 1 vCPU (Intel Xeon).", "Together these used 5.5 vCPU-hours."]}}